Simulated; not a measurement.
{"step": "Mo(CO)4* → Mo(CO)3* + CO*", "face": "hexagonal MoSi₂(10-11)", "about": "Part of a network of reactions for the thermal atomic layer deposition of MoSi2 on itself. The slab was cut from the crystal at rev-vdW-DF2's lattice (a = 4.612, c = 6.600 Å), and is 6.8 Å thick, with its lowest 45% of atoms held and Si outermost. In rev-vdW-DF2 it had the lowest surface energy, by only 0.7%, of 24 endings of 6 low-index faces that aren't polar, each in its smallest cell, at chemical potentials midway between those of the film's equilibria with its two neighbouring solids. In rev-vdW-DF2's tests of this slab with Cl, CO and an adatom, a finer k-mesh than the energies' moved an energy of adsorption by up to 0.02 eV (1.5%), a wider cell (where the site was the same) by 0.02 eV (1.3%), and more held layers by 0.03 eV (2.0%), where the percentages are of those energies' mean size. The solid MoSi2 of a cycle's reactions is the usual form, against which this one's static energy is +0.028 eV an atom in rev-vdW-DF2. The film is taken to be this form of the crystal, though it may grow in another, or be amorphous.", "method": "Plane-wave PAW DFT in our DFT code. rev-vdW-DF2 made the structures and vibrations, from starts that learned potentials proposed, and r²SCAN+rVV10, optB88-vdW and RPBE are single points on those structures. optB88-vdW is close kin to rev-vdW-DF2, so their agreement shows little, and RPBE has no dispersion, so it binds large fragments too weakly. A star marks what is adsorbed. Each fragment is alone in its cell on a clean face, where a film that grows is crowded and rough. Energies are electronic, with no zero-point energy unless they say so. The slab is Mo18Si42, with its lowest 27 atoms held, in a cell of 1.07 nm² by 22.5 Å, with a dipole correction. Its k-mesh is 2×2 shifted for structures and 3×3 for energies, which are extrapolated from a Gaussian smearing of 0.2 eV. Each energy had a search for lower electronic states. rev-vdW-DF2's also tested for a magnet, and the other methods have spin only where it found one. Wavenumbers are with the slab held still, so by the reduced mass the stretch of a bond to one of its atoms is too low, by up to about half where that atom is much the lighter. Reactants and products are each at their lowest found, and apart, from runs that aren't among those timed here. Atoms count as bonded within 1.22 times the sum of their covalent radii plus 0.1 Å, and hollows of different stacking aren't told apart.", "search": "The learned potential PET-MAD began 18 scans and 40 guesses with the bonds half made, and refined the lowest, which it also tried at 24 other places. Another learned potential climbed from 32 copies of the lowest tops. DFT tried 2 of the lowest paths, and a lower one may exist. Moves between sites and conformers are taken to be faster than the step. One calculator jumped between all these structures, which is the likely cause of any warning on its trajectory's energy.", "known_errors": ["Against 15 barriers of small molecules on Ru, Rh, Ir and NiAl, derived from measurements (three are those of functionals that match molecular beams, one of them RPBE), the mean absolute error was 0.41 eV (46% of the mean size) in rev-vdW-DF2, 0.50 (55%) in r²SCAN+rVV10, 0.35 (39%) in optB88-vdW and 0.16 (18%) in RPBE. On average rev-vdW-DF2 put the 7 from the gas 0.56 eV (77%) too low, the 5 splittings on the surface 0.29 eV (31%) too low and the 3 recombinations 0.28 eV (22%) too high. In rev-vdW-DF2, 29 differences between them of over 0.2 eV (0.87 on average) were 58% off, and 86% had the right sign. So rev-vdW-DF2 missed our pass mark (0.2 eV and 25%, with differences under 50% off and 85% right in sign). RPBE met it. Trends between faces are barely tested. No measured case had a halogen, a precursor or a large ligand, or was on Mo or a silicide.", "In all 26 whole reactions that were checked against tabulated enthalpies (of metal halides, carbonyls and RuO₄), all four methods put the way from the gaseous precursor to the film too far uphill, by a mean 1.6 to 1.9 eV a molecule (47% to 57% of the mean size). Their spread doesn't show this error, and how it's shared among the steps is unknown.", "A random 162 steps were searched again on PET-MAD alone, about three times as hard and from another seed. In rev-vdW-DF2 its top was over 0.1 eV lower (about 14% of a typical barrier) in 24, and that much higher in 11. Only 10 of the lower ones were converged saddles that lead to the products, and those were at most 0.5 eV lower.", "As a test of the program alone, VASP made r²SCAN+rVV10 single points on the same structures for 1099 steps of smaller fragments without spin. Its barriers differed from our DFT code's by a mean 0.004 eV (0.6% of their mean size), and by at most 0.03."], "outcome": "The top is a saddle that was converged on DFT's forces, with a negative curvature along its mode. DFT relaxations from its two sides gave the structures before and after it. Those could stop at 0.05 eV/Å, so either may be a shelf and no true minimum.", "top_above_the_reactants_eV": {"rev-vdW-DF2": 0.52, "r²SCAN+rVV10": 0.47, "optB88-vdW": 0.52, "RPBE": 0.11, "range": "0.41 eV, 101% of their mean size (0.05 eV without RPBE)"}, "reaction_energy_eV": {"rev-vdW-DF2": -0.69, "r²SCAN+rVV10": -0.73, "optB88-vdW": -0.7, "RPBE": -1.11, "range": "0.42 eV, 52% of their mean size (0.04 eV without RPBE)", "signs": "agree"}, "rates": {"about": "By transition-state theory, at kT/h over the highest in free energy of the top and the two sides, with no tunnelling, diffusion or count of equivalent paths. Where two fragments meet, a constant is per site, and is to be multiplied by both coverages. The adsorbate's atoms vibrate harmonically on a rigid slab, with imaginary modes and those under 50 cm⁻¹ raised to that, which understates the entropy of what is loosely bound.", "°C": [200, 300, 400], "forward": {"rev-vdW-DF2_zero_point_change_to_the_top_eV": 0.0, "rev-vdW-DF2_prefactor_over_the_top_at_300_°C_per_s": "2.2e+13", "log10_rate_constant_per_s": {"rev-vdW-DF2": [7.7, 8.8, 9.5], "r²SCAN+rVV10": [8.3, 9.2, 9.9], "optB88-vdW": [7.7, 8.8, 9.5], "RPBE": [12.1, 12.4, 12.6], "range": [4.4, 3.6, 3.1], "range_without_RPBE": [0.6, 0.4, 0.4]}}, "backward": {"rev-vdW-DF2_zero_point_change_to_the_top_eV": -0.02, "rev-vdW-DF2_prefactor_over_the_top_at_300_°C_per_s": "1.8e+12", "log10_rate_constant_per_s": {"rev-vdW-DF2": [-0.5, 1.7, 3.3], "r²SCAN+rVV10": [-0.4, 1.8, 3.4], "optB88-vdW": [-0.6, 1.7, 3.3], "RPBE": [-0.7, 1.6, 3.2], "range": [0.3, 0.2, 0.2], "range_without_RPBE": [0.2, 0.1, 0.1]}}}, "in_rev-vdW-DF2": {"apart": {"Mo(CO)4*": "Mo to 1 Mo and 4 Si; C to 1 Mo and 1 Si; O to 1 Mo and 1 Si", "Mo(CO)3*": "Mo to 1 Mo and 4 Si", "CO*": "C to 1 Mo"}, "along_the_path": {"before": {"eV_against_the_top_on_the_structures_mesh": -0.24, "parting_Mo1–C8_Å": 2.04, "bonded": "Mo to 1 Mo and 4 Si"}, "top": {"eV_against_the_top_on_the_structures_mesh": 0.0, "parting_Mo1–C8_Å": 2.6, "bonded": "Mo to 1 Mo and 4 Si; C to 1 Si"}, "after": {"eV_against_the_top_on_the_structures_mesh": -0.59, "parting_Mo1–C8_Å": 3.57, "bonded": "Mo to 1 Mo and 4 Si; C to 2 Si"}}, "at_the_top": {"bonds_to_the_slab_Å": {"Mo1–Si(s)": [2.57, 2.65, 2.65, 2.75], "Mo1–Mo(s)": [3.13], "C8–Si(s)": [1.85]}, "own_bonds_Å": {"Mo1–C2": 2.01, "C2–O3": 1.16, "Mo1–C4": 2.01, "C4–O5": 1.16, "Mo1–C6": 2.02, "C6–O7": 1.15, "Mo1–C8": 2.6, "C8–O9": 1.17}, "bader_charge_e": -0.61, "bader_charges_e": {"Mo1": 0.94, "C2": 0.82, "O3": -1.1, "C4": 0.82, "O5": -1.11, "C6": 0.83, "O7": -1.1, "C8": 0.33, "O9": -1.04}, "work_function_eV": {"clean": 5.07, "with_it": 5.55}, "d_band_centre_of_the_bonded_atoms_when_clean_eV": -0.28, "largest_move_of_a_slab_atom_Å": 0.27, "wavenumbers_cm-1": "133i 44 50 65 73 79 94 100 114 149 162 265 324 395 401 410 420 437 440 459 496 521 538 1827 1943 1955 2001", "structure_Å": "Mo1 0.00 0.00 1.17; C2 -1.60 -0.14 2.37; O3 -2.52 -0.17 3.07; C4 0.03 1.84 1.97; O5 0.03 2.87 2.49; C6 1.31 -0.64 2.56; O7 2.04 -1.03 3.36; C8 -0.53 -2.49 1.67; O9 -0.56 -3.01 2.72; Mo(s) 0.19 1.26 -1.69; Si(s) 1.14 -1.11 -0.95; Si(s) -1.99 0.06 -0.47; Si(s) -0.91 -2.25 -0.13; Si(s) 2.13 1.09 0.03"}}, "run_times": ["a search for a fragment's poses with the learned potential PET-MAD (69 atoms): 992 s on 16 vCPUs (Intel Xeon).", "a search for a step's saddles with the learned potential PET-MAD (69 atoms): 754 s on 16 vCPUs (Intel Xeon).", "rev-vdW-DF2 search for a saddle and its ends in our DFT code, with the learned potential PET-MAD choosing the steps (69 atoms): 453 s on 16 vCPUs (AMD EPYC).", "rev-vdW-DF2 relaxation of a slab in our DFT code (60 atoms): 35 s on 16 vCPUs (Intel Xeon).", "rev-vdW-DF2 single point on a slab in our DFT code, with a search for lower electronic states, 3 runs (60 to 69 atoms): 17 to 421 s each on 16 vCPUs (AMD EPYC, Intel Xeon).", "r²SCAN+rVV10 single point on a slab in our DFT code, with a search for lower electronic states, 2 runs (60 to 69 atoms): 61 to 67 s each on 16 vCPUs (AMD EPYC).", "optB88-vdW single point on a slab in our DFT code, with a search for lower electronic states, 2 runs (60 to 69 atoms): 27 to 101 s each on 16 vCPUs (AMD EPYC, Intel Xeon).", "RPBE single point on a slab in our DFT code, with a search for lower electronic states, 2 runs (60 to 69 atoms): 34 s each on 16 vCPUs (Intel Xeon).", "searches for saddles and their ends with a learned potential, and not DFT (69 atoms): 39 s on one shared H100.", "rev-vdW-DF2 force constants of an adsorbate by finite differences in our DFT code, 2 runs (69 atoms): 218 to 370 s each on 16 vCPUs (AMD EPYC, Intel Xeon)."]}